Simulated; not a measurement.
{"property": "capture of carriers at a defect's level", "host": "4H-SiC", "formula": "SiC", "space_group": "P6_3mc", "defect": "Sc on a site of Si next to an interstitial C", "symbol": "Sc_Si–C_i", "level": "(-1/-2)", "lies_on": "the quasi-cubic site of Si", "series": ["Capture at the levels of Sc_Si–C_i in 4H-SiC", "Capture at the (-1/-2) level of Sc_Si in 4H-SiC, alone and with a neighbouring defect", "Capture at the (-1/-2) level of C_i in 4H-SiC, alone and with a neighbouring defect"], "method": "Every value is calculated by DFT, and not measured, in our plane-wave PAW DFT code. Each is under its method's name: the screened hybrid HSE06; DD-r²SCAN, which is r²SCAN with a share of 1/ε∞ = 0.151 of unscreened exact exchange; the middle-range hybrid HISS; or plain r²SCAN, whose gap is too narrow. The cell has 160 sites, on r²SCAN's lattice, with a shifted 2×2×2 k-mesh and smooth cutoffs centred on 390 eV (HSE06, DD-r²SCAN, HISS and r²SCAN). Each charge's start came from a search of many sites, shapes and spins in r²SCAN and HSE06, on an earlier build. HSE06 relaxed those starts. To find two states that a downhill path joins, one charge's structure is then given the other charge and relaxed. Each method relaxed both states at those spins, and followed each along the line through the minima, with closed shells kept unpolarised. Lower electronic states were searched for at both minima's structures, and not at the other points. The points take a looser SCF tolerance than the default, which moved a test's energy by under 0.2 meV. Where the carrier leaves its orbital on the defect, the difference of the two curves is extended as a straight line. Levels have Kumagai and Oba's correction (Phys. Rev. B 89, 195205), and count from that method's own band edges. The ions beyond the cell are added, as a second vibration that a point charge displaces, to the relaxation energies, Huang–Rhys factors, light, barriers and cross-sections. Cross-sections follow Alkauskas, Yan and Van de Walle (Phys. Rev. B 90, 075202), on each method's anharmonic curves. All take HSE06's electron–phonon coupling with the bands within 26 meV of the edge, uncorrected for the cell's charge, and a point charge's Sommerfeld factor at HSE06's harmonic mean mass. That analysis is by our own code. There is no spin–orbit coupling, dispersion term, vibrational entropy or narrowing of the gap by vibrations.", "lab_check": {"result": "This kind missed most of the marks that were set before it was compared with measurements. Only its levels passed. The figures are HSE06's, mostly for Si, Ge and GaN, and no gate oxide or silicon nitride was checked.", "levels": "Passed in HSE06 and DD-r²SCAN, and missed in the other two. 55 of 57 were found, and missed by 0.13 eV on average (10% of the gap), and by up to 0.67. DD-r²SCAN's missed by 0.13, HISS's by 0.18 and r²SCAN's by 0.28. Differences within a host missed by 0.14 eV, which is 90% of their mean size, though those over 0.2 eV had the right sign in 93% of pairs. The only three in oxides (Ga₂O₃ and ZnO) were all about 0.4 eV too shallow (34 to 71% of their depth). HSE06's gaps of GaN and AlN are 8% too narrow, and the other hybrids' 5 to 16% too wide. Oxides' gaps may be further off.", "relaxation_energies": "Missed. 20 were too large by 0.17 eV on average (53% of the measured mean), as an offset and not a factor, and the other hybrids' were larger still. In GaN about 0.07 eV of that comes from how the measured ones are defined. Changes within a host were good to 28%, and those over 0.1 eV had the right sign in 96% of pairs. Ten phonon energies were 37% too low, largely as they leave out the ions beyond the cell.", "light": "Missed. All 16 energies were too low, by 0.45 eV on average (17%; DD-r²SCAN's missed by 12% and HISS's by 11%) and by up to 1.3 in ZnO, though changes over 0.2 eV within a host all had the right sign. Ten widths in GaN were within 11% on average, but their order was unreliable.", "cross_sections": "Missed badly. 30 of 44 got a value. The 16 that release under three times their relaxation energy were off by a median factor of 10, and by up to 10⁵. The other 14 were off by a median factor of about 6,000, and by up to 10¹⁰ or more, nearly all too low, as were all 7 at attractive centres.", "barriers": "Missed. The cross-sections' own had a value for only 11, which missed by 0.02 eV on average, or as much as their size. Of the 16 classical barriers on the curves, 8 were under 0.1 eV, and the rest were 0.12 to 2.3 eV. So a high barrier or a small cross-section here doesn't show that the real capture is slow."}, "known_error": "A random sample, of 69 levels of 25 defects, was repeated in HSE06 in a cell about twice as large, at one k-point. In gaps over 2 eV the levels moved by 0.3% of the gap on average, the relaxation energies by 1.5% of their mean and the barriers by 5% of theirs. In narrower gaps those were 1.3%, 7% and 27%, the last mostly in a few cases. Cross-sections typically moved under twofold, but at worst by over 10⁵ (in Ge). By the later, fuller set of those repeats, about one in nine distances between the minima, and one in seven Huang–Rhys factors, moved by 10% or more. Searching 26 crossings in all coordinates changed their barriers by about 20% of their mean, and lowered 5 by over 0.1 eV. In a small cell, VASP's HSE06 repeated 172 sums of the two relaxation energies to 0.3% of their mean in the wider gaps, and to 0.5% in the narrower. In one more it ended in another electronic state, and was 55% higher. A barrier that rests on an extended curve is rough. Searching 61 defects again, with three times the random moves, found a lower state at 7 of their 183 stable charges (4%).", "definitions": "Q is the mass-weighted distance along the straight line from the higher charge's minimum (x = 0) to the lower's (x = 1). A charge's relaxation energy is its energy at the other's structure above its own minimum. Its phonon energy is from the cell's curvature along Q about that minimum, and its Huang–Rhys factor counts the phonons in its relaxation. A barrier on the curves is the least classical energy at which the two states meet, with the carrier at its band's edge. Tunnelling or a crossing off the line can make a real activation energy far lower, and a repulsive centre's field adds to it. Marcus's is (released − λ)²/4λ, for the mean relaxation energy λ, where the two are within twofold. A capture is inverted if it releases more than the final charge's relaxation energy. Light's energies are vertical ones, between the level and that band's edge. They're given where they lie in the gap and both charges keep the carrier on the defect, and don't show that it glows. A width is at half height, for a Gaussian. It takes one vibration along the line for all those in the cell, and so is narrower than they would give wherever soft and stiff ones both take part. A cross-section is for direct capture by many phonons alone, into one final structure, and is the coefficient over √(3kT/m), with the density-of-states mass. It leaves out capture through excited or hydrogen-like states, other vibrations, Auger capture and light, so a real one can be far larger. The carrier is taken to be in its band, though many oxides trap holes by themselves. A host's atom between the sites, with an empty site beside it, has sometimes just swung aside by about 1 Å, with its bonds whole. A small v is a vacancy.", "notes_with_values_in_HSE06_unless_they_name_another_method": ["Some of these results are doubtful; see the notes after them."], "band_gap_eV": {"HSE06": 3.14, "DD-r²SCAN": 3.5, "HISS": 3.68, "r²SCAN": 2.61}, "level_above_valence_band_eV": {"HSE06": 2.74, "DD-r²SCAN": 2.84, "HISS": 3.07, "r²SCAN": 2.32}, "distance_between_the_minima_u½Å": {"HSE06": 1.13, "DD-r²SCAN": 1.11, "HISS": 1.12, "r²SCAN": 1.08}, "longest_move_of_an_atom_Å": {"HSE06": 0.11, "DD-r²SCAN": 0.11, "HISS": 0.1, "r²SCAN": 0.11}, "part_of_each_relaxation_energy_from_ions_beyond_the_cell_eV": 0.09, "states": [{"charge": -1, "net_spin_μB": 0, "structure_in_HSE06": "One Sc lies on a 4-fold site of Si, with 5 C at 2.09 to 2.19 Å. One C lies 0.70 Å from a 4-fold site of C, with 1 C at 1.32 Å, 2 Si at 1.76 to 1.91 Å and 1 Sc at 2.13 Å. Those two atoms are 2.13 Å apart. Of the host's other atoms, these have drawn apart: C–Si from 1.88 to 2.81 Å.", "relaxation_energy_eV": {"HSE06": 0.48, "DD-r²SCAN": 0.49, "HISS": 0.54, "r²SCAN": 0.43}, "phonon_energy_meV": {"HSE06": 52, "DD-r²SCAN": 53, "HISS": 56, "r²SCAN": 51}, "Huang_Rhys_factor": {"HSE06": 8.4, "DD-r²SCAN": 8.3, "HISS": 8.8, "r²SCAN": 7.5}}, {"charge": -2, "net_spin_μB": 1, "structure_in_HSE06": "One Sc lies on a 4-fold site of Si, with 5 C at 2.09 to 2.17 Å. One C lies 0.74 Å from a 4-fold site of C, with 1 C at 1.39 Å, 2 Si at 1.73 to 1.87 Å and 1 Sc at 2.09 Å. Those two atoms are 2.09 Å apart. Of the host's other atoms, these have drawn apart: C–Si from 1.88 to 2.82 Å.", "relaxation_energy_eV": {"HSE06": 0.44, "DD-r²SCAN": 0.46, "HISS": 0.51, "r²SCAN": 0.4}, "phonon_energy_meV": {"HSE06": 48, "DD-r²SCAN": 50, "HISS": 53, "r²SCAN": 47}, "Huang_Rhys_factor": {"HSE06": 8.1, "DD-r²SCAN": 8.1, "HISS": 8.7, "r²SCAN": 7.3}}], "electron_capture": {"reaction": "Sc_Si–C_i(-1) + e⁻ → Sc_Si–C_i(-2)", "centre": "repulsive", "energy_released_eV": {"HSE06": 0.4, "DD-r²SCAN": 0.66, "HISS": 0.61, "r²SCAN": 0.29}, "barrier_on_the_curves_eV": {"HSE06": 0.0, "DD-r²SCAN": 0.02, "HISS": 0.01, "r²SCAN": 0.01}, "Marcus's_barrier_eV": {"HSE06": 0.0, "DD-r²SCAN": 0.02, "HISS": 0.0, "r²SCAN": 0.01}, "emitted_light_eV": {"DD-r²SCAN": 0.2, "HISS": 0.11}, "absorbed_light_that_frees_the_carrier_eV": {"HSE06": 0.88, "DD-r²SCAN": 1.15, "HISS": 1.16, "r²SCAN": 0.72}, "direct_multiphonon_cross_section_at_300_K_cm²": {"HSE06": 3e-16, "DD-r²SCAN": 2.1e-16, "HISS": 2.7e-16, "r²SCAN": 2.2e-16}, "its_range_among_the_hybrids_in_decades": 0.2, "in_HSE06": {"coupling_eV_per_u½Å": 0.1, "coupling_taken_at": "Sc_Si–C_i(-2)", "Sommerfeld_factor_at_300_K": 0.014, "coefficient_at_300_K_cm³_per_s": 5.9e-09, "cross_section_cm²": {"150 K": 9.5e-17, "450 K": 4.6e-16}, "its_activation_energy_near_300_K_eV": 0.03}}, "hole_capture": {"reaction": "Sc_Si–C_i(-2) + h⁺ → Sc_Si–C_i(-1)", "centre": "attractive", "energy_released_eV": {"HSE06": 2.74, "DD-r²SCAN": 2.84, "HISS": 3.07, "r²SCAN": 2.32}, "barrier_rests_on_an_extended_curve_in": "HSE06, DD-r²SCAN, HISS and r²SCAN", "barrier_on_the_curves_eV": {"HSE06": "over 2.5", "DD-r²SCAN": "over 2.5", "HISS": "over 2.5"}, "Marcus's_barrier_eV": {"HSE06": "over 2.5", "DD-r²SCAN": "over 2.5", "HISS": "over 2.5", "r²SCAN": 2.17}, "emitted_light_eV": {"HSE06": 2.26, "DD-r²SCAN": 2.35, "HISS": 2.52, "r²SCAN": 1.88}, "its_width_at_0_K_eV": {"HSE06": 0.41, "DD-r²SCAN": 0.42, "HISS": 0.45, "r²SCAN": 0.39}, "absorbed_light_that_frees_the_carrier_eV": {"DD-r²SCAN": 3.3, "HISS": 3.58}, "doubts_on_the_cross_section": "In HSE06 the capture releases over three times its relaxation energy, where one vibration gives far too little, and other routes usually take over. An attractive centre often captures much faster through its hydrogen-like states.", "direct_multiphonon_cross_section_at_300_K_cm²": {"HSE06": "under 1e-24", "DD-r²SCAN": "under 1e-24", "HISS": "under 1e-24", "r²SCAN": "under 1e-24"}, "in_HSE06": {"coupling_eV_per_u½Å": 0.0099, "coupling_taken_at": "Sc_Si–C_i(-1)", "Sommerfeld_factor_at_300_K": 27.0}}, "agreement_between_methods": {"the_level_lies": {"in the gap's upper half": "HSE06, DD-r²SCAN, HISS and r²SCAN"}, "the_lower_barrier_on_the_curves_is": {"the electron's": "HSE06, DD-r²SCAN, HISS and r²SCAN"}, "the_electron's_capture_is": {"not inverted": "HSE06 and r²SCAN", "inverted": "DD-r²SCAN and HISS"}, "the_hole's_capture_is": {"inverted": "HSE06, DD-r²SCAN, HISS and r²SCAN"}, "range_of_λ_among_the_hybrids_as_percent_of_its_mean": 13}, "atoms_in_HSE06": {"orbital_that_takes_the_carrier": "By Löwdin's projections at x = 0.5 and one k-point, which can make like atoms differ, it has 25% on C1 (mostly p), 25% on C2 (mostly p) and 14% on Sc1 (mostly d), and 5% on the half of the atoms that is furthest from the defect.", "bonds_and_near_distances_that_change_most_Å_from_-1_to_-2": ["C6–Sc1 2.958 → 3.055", "C2–C1 1.325 → 1.388", "Si2–C2 1.906 → 1.856", "Si2–C1 1.914 → 1.867", "C1–Sc1 2.130 → 2.090", "C2–Sc1 2.143 → 2.104"], "columns": "atom | place at x = 0, in Å from the defect's middle | move to x = 1, in Å | moments at x = 0 and 1, in μB | Bader charges likewise", "nearest_atoms": ["C1 | 0.33 -0.96 -0.32 | 0.04 0.10 -0.01 | 0.00 0.21 | -1.44 -1.67", "Sc1 | -0.33 0.96 0.32 | 0.00 0.01 0.08 | 0.00 0.15 | 1.76 1.74", "C2 | -0.99 -0.97 -0.32 | -0.03 0.10 -0.01 | 0.00 0.20 | -1.45 -1.69", "Si1 | 1.50 -1.93 0.57 | -0.04 0.06 -0.01 | 0.00 0.04 | 2.88 2.88", "Si2 | -0.34 -0.84 -2.11 | 0.00 -0.03 0.05 | 0.00 0.04 | 2.87 2.90", "C3 | -2.13 1.89 -0.21 | 0.00 0.01 0.00 | 0.00 0.01 | -2.78 -2.80", "C4 | 1.47 1.90 -0.21 | 0.00 0.01 0.00 | 0.00 0.01 | -2.77 -2.80", "C5 | -0.33 0.84 2.51 | 0.00 0.00 0.06 | 0.00 0.00 | -2.77 -2.79", "C6 | -0.33 0.94 -2.64 | 0.00 -0.02 -0.01 | 0.00 0.00 | -2.88 -2.88"]}, "curves_in_HSE06": {"columns": "x | Q in u½Å | the cell's energy in eV above its own minimum, of Sc_Si–C_i(-1) | of Sc_Si–C_i(-2). Brackets mark a point that the curve leaves out, as one charge's electrons are changing their state there or before it, and a dash one that wasn't obtained.", "points": ["-2.44 | -2.77 | 2.603 | –", "-1.80 | -2.05 | 1.405 | –", "-1.19 | -1.35 | 0.606 | (1.615)", "-0.59 | -0.67 | 0.145 | 0.883", "0.00 | 0.00 | 0.000 | 0.355", "0.25 | 0.28 | 0.025 | 0.200", "0.50 | 0.57 | 0.100 | 0.089", "0.75 | 0.85 | 0.224 | 0.022", "1.00 | 1.13 | 0.394 | 0.000", "1.63 | 1.85 | 1.012 | 0.138", "2.31 | 2.62 | 1.968 | 0.591", "3.04 | 3.45 | 3.236 | 1.378", "3.86 | 4.38 | (4.729) | 2.551"]}, "host_crystal": {"primitive_cell_Å": ["3.0779 0.0000 0.0000", "-1.5390 2.6655 0.0000", "0.0000 0.0000 10.0772"], "supercell_matrix": [[0, 4, 0], [2, -1, -1], [-5, -2, 0]], "nearest_image_Å": 12.3, "means_over_directions_in_r²SCAN": {"optical_permittivity": 6.64, "static_permittivity": 10.0, "mean_longitudinal_optical_phonon_meV": 121}, "masses_of_one_band_and_valley_in_HSE06": {"electron": {"density_of_states": 0.35, "harmonic_mean": 0.34}, "hole": {"density_of_states": 1.6, "harmonic_mean": 0.68}}}, "notes_on_the_results": {"notes_with_values_in_HSE06_unless_they_name_another_method": ["When the lowest Sc_Si–C_i(-1) was given an electron, it relaxed to a state 0.26 eV above the lowest Sc_Si–C_i(-2)."]}, "run_times": ["HSE06 relaxation and search for lower electronic states in our DFT code, 4 runs (161 atoms): 21 to 30 s each on one H100.", "HSE06 in our DFT code: both charges' relaxations, the points of both curves, and the searches for lower electronic states (161 atoms): 185 s on one H100.", "HSE06 relaxation of the perfect supercell, and band edges in the primitive cell, in our DFT code (160 atoms): 12 s on one H200.", "HSE06 electron–phonon couplings with the band edges in our DFT code (161 atoms): 110 s on one H100.", "DD-r²SCAN in our DFT code: both charges' relaxations, the points of both curves, and the searches for lower electronic states (161 atoms): 269 s on one H100.", "DD-r²SCAN relaxation of the perfect supercell, and band edges in the primitive cell, in our DFT code (160 atoms): 15 s on one H100.", "HISS in our DFT code: both charges' relaxations, the points of both curves, and the searches for lower electronic states (161 atoms): 285 s on one H100.", "HISS relaxation of the perfect supercell, and band edges in the primitive cell, in our DFT code (160 atoms): 33 s on one H200.", "r²SCAN in our DFT code: both charges' relaxations, the points of both curves, and the searches for lower electronic states (161 atoms): 964 s on 32 vCPUs (AMD EPYC 9755).", "r²SCAN relaxation of the perfect supercell, and band edges in the primitive cell, in our DFT code (160 atoms): 17 s on 32 vCPUs (AMD EPYC)."]}